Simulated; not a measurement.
{"formula": "CrIrAl5", "space_group": "P4/mmm", "property": "electric field gradients and quadrupole couplings", "method": {"name": "r²SCAN", "program": "dft", "known_error": "These runs use the DFT code's usual PAW data, as the ground state did."}, "notes": ["The gradients are for atoms at rest. Vzz is the tensor's principal value of largest size. A coupling is the size of eQVzz/h, for the isotope's tabulated quadrupole moment Q (Stone, IAEA, INDC(NDS)-0833, 2021). A site's number counts its element's sites in the structure's order.", "Spin–orbit coupling is left out, which can move the gradients at and beside Ir. In our tests it moved some heavy elements' by next to nothing, and Bi's in Bi₂Se₃ by over half.", "The gradients are those of the magnetic state, whose order, uneven filling of the orbitals or slight distortion can give a site a gradient or an asymmetry that the structure's symmetry forbids. Where it makes a site's atoms differ, the largest is given. An NQR line leaves out the hyperfine field of that order, which would split it.", "The remaining notes are on the crystal's structure and ground state.", "r²SCAN puts the magnetic metals Cr, Fe and Co too low in energy beside many of their compounds, so one that has been made can seem unstable, most of all where that element is among its competing phases.", "r²SCAN can give a metal moments that are too large, or that the real one lacks, and can choose the wrong order."], "caution": "Some of these results are doubtful; see the notes after them.", "structure": {"cell": {"a": 4.192, "c": 6.339}, "sites": [["Cr", "1a", 0, 0, 0], ["Ir", "1b", 0, 0, 0.5], ["Al", "1c", 0.5, 0.5, 0], ["Al", "4i", 0, 0.5, 0.2846]], "relaxed_in": "r²SCAN", "starting_structure": "a calculated one from the Alexandria database"}, "values": {"sites": {"Cr": {"Vzz_1e21_V_per_m2": 0.49, "asymmetry": 0.0, "isotope": "53Cr", "quadrupole_coupling_size_MHz": 1.78, "highest_NQR_line_MHz": 0.89}, "Ir": {"Vzz_1e21_V_per_m2": 13.8, "asymmetry": 0.0, "Vzz_axis": "along c", "isotope": "191Ir", "quadrupole_coupling_size_MHz": 273, "highest_NQR_line_MHz": 136}, "Al1": {"Vzz_1e21_V_per_m2": -1.35, "asymmetry": 0.0, "isotope": "27Al", "quadrupole_coupling_size_MHz": 4.8, "highest_NQR_line_MHz": 1.44}, "Al2": {"Vzz_1e21_V_per_m2": 3.62, "asymmetry": 0.76, "isotope": "27Al", "quadrupole_coupling_size_MHz": 12.8, "highest_NQR_line_MHz": 3.53}}}, "ground_state": {"method": "r²SCAN", "program": "dft", "energy_above_hull_meV_per_atom": 81, "magnetic_order": "ferromagnetic", "kind_of_order_is_decided_in_this_method": false}, "notes_on_the_results": {"notes": ["By Löwdin's projections in the DFT code, Ir's d orbitals hold 8.30 electrons, and dxy + dx²−y² − (dxz + dyz)/2 − dz² is +0.01, with z along the axis of Vzz. These counts move charge from anions to cations, so they compare only between sites with like neighbours, and to about 0.03 electron. A positive imbalance makes Vzz more positive, but uneven p orbitals, which aren't counted, often outweigh it.", "The gradient at Ir is less sure than the known error says.", "At Cr, Al1 and Al2, a coarser mesh of k-points may change the gradient by up to a quarter, or by 0.04 × 10²¹ V/m² where it is small.", "The remaining notes are on the crystal's structure and ground state.", "The magnetic order is undecided, since the lowest states are too close to rank with confidence."]}, "run_times": {"this_property": ["r²SCAN single point with electric field gradients (7 atoms, 3,528 k-points, spin-polarised): 46 s on 4 vCPUs (Intel Xeon).", "r²SCAN single point with electric field gradients on a coarser k-mesh as a check (7 atoms, 1,620 k-points, spin-polarised): 91 s on 4 vCPUs (Intel Xeon).", "r²SCAN single point (7 atoms, 784 k-points, spin-polarised): 34 s on 4 vCPUs (Intel Xeon).", "Together these used 11 vCPU-minutes."]}}